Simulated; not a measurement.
{"film": "amorphous In–Ga oxide (In:Ga = 3:1)", "defect": "an added O₂ molecule", "series": "O₂ molecules in amorphous In–Ga oxide (In:Ga = 3:1), from site to site", "method": "Plane-wave PAW DFT in our DFT code, at the one k-point (¼, ¼, ¼) and at the film's own fixed lattice. r²SCAN found the structures, with the middle of a smooth cutoff at 330 eV in the searches and then at 540 eV. HSE06, DD-PBE0 and HISS are single points at those structures, at 510 eV. DD-PBE0 has 1/ε∞ = 0.255 of exact exchange, by the film's calculated ε∞, and HISS is a double range-separated hybrid. An even number of electrons was relaxed without spin, and then tested for a lower magnetic state in r²SCAN, but not in the hybrids. \"HSE06, relaxed\" is no single point, but has each structure converged again in HSE06. At each charge DFT relaxed starting structures about the site. Where a first round of those gave a form of the wanted sort, with an even number of electrons, a learned potential proposed more. The lowest form of that sort was taken, which needn't be the lowest in the cell. Where hops were searched, it then settled, step by step, into any lower minimum that it reaches with its charge kept, either over less than 0.2 eV or, if that minimum is no hop away, by a way no higher than its lowest hop. The film wasn't annealed about it. The two added O stay bonded: as a molecule at 0, a superoxide at −1 and a peroxide at −2. Unlike other even forms, the molecule was relaxed with spin, as a triplet, and has to keep at least 1.4 of its spin of 2 on its own atoms. Two separate added O may lie lower, and so may the charge −4, as two oxide ions. The first starts lay within about 3.5 Å of the chosen O, and were followed wherever they relaxed to. No dispersion correction was added, which would lower a molecule's energy in the film. Its turning and rattling are treated as harmonic vibrations, which is crude in a wide void. A formation energy has the Fermi level at the same method's conduction edge, counts O from ½O₂ at rest, and has Kumagai and Oba's correction for a charge's images. A level (q/q′) is the Fermi level at which those charges' lowest forms tie. Unless they say otherwise, levels are counted from the same method's conduction edge in the perfect cell, with its atoms at rest, so a positive one is in the band. The valence edge is that cell's highest filled level, and a level under it means that the holes would rather be in the band. Two charges' forms may lie at different places, and what is calculated from both then includes the energy of that move. The edges are from a 2×2×2 mesh through Γ. Electrons that spread over more than a quarter of the atoms are the band's, and give no value. Atoms' charges and spins, lengths and harmonic wavenumbers are r²SCAN's, the last with all but the defect's own atoms held. A free energy adds the ideal gases, those atoms' modes and an O₂'s spin states, less the chosen O's three modes for each O of the film that those atoms include or replace, and no other change in the film's vibrations or edges. To see whether the glass itself had relaxed, each of r²SCAN's forms was undone and relaxed, which can miss a gain. A form one hop away wasn't, and may include one. It's the end of a hop that was recorded, and others may end lower. In, Ga and Zn count as bonded to O, F or N within 2.65, 2.35 and 2.5 Å, and to Cl within 0.35 more. Two anions are bonded within 2.1 Å, or 2.3 with Cl. A metal's count of O leaves out an added O₂. Its bond to O is broken or made if it passes that length by 0.15 Å on both sides. Coordinates are in Å from the middle of the defect's anions, or from the O that has most of a lone hole, as are a form's distances to the chosen site and to other forms. The film's change leaves out any atom that is added or taken out, with its bonds.", "film's_making": "The film is modelled by 8 cubic, periodic and stoichiometric cells of 180 atoms, with no surface and no hydrogen of their own. A learned potential cooled each from a melt, at 10 K/ps from 1,900 to 700 K, at no pressure. r²SCAN relaxed the cells to zero pressure, though a cube keeps a shear stress of about 1 GPa, and aged them: it put a vacancy (neutral, and +2) or a proton at each O, or a hydride beside each metal atom, relaxed, undid that and relaxed again, and kept any form that was over 0.04 eV lower with no O–O or metal–metal bond. A wider search can still find lower ones. A sputtered or ALD film isn't made so, and its structure may differ.", "known_errors": "At 30 sites of ten such defects in three compositions, r²SCAN's search was repeated with up to twice the starts and other random shakes. Of their 55 forms, 51 kept their energy within 0.05 eV. The other four differed by 0.3 to 0.5 eV (20 to 35% of r²SCAN's mean gap), two each way, so a search can miss a lower form. In cells four times as large, relaxed again in r²SCAN at the lower cutoff and with no new search, 55 formation energies moved by 0.13 eV, and 39 levels by 0.12 (root mean squares; both about 9% of that gap). Those of charged added O, of two holes and of two trapped electrons moved by up to 0.5. At the same structures, 16 r²SCAN levels differed in VASP by 0.04 eV, and 47 formation energies by 0.08 (root mean squares; 3 and 6% of that gap). From each method's conduction edge, 27 two-electron levels of added O, and of N, F or Cl in an O's place, lay on average 0.60 eV higher in r²SCAN than in the RPA with G₀W₀'s edge, and 0.42 higher in HSE06 (20 and 14% of G₀W₀'s gap). DD-PBE0's and HISS's differed from the RPA's by 2 and 4% of it (root mean squares).", "lab_check": "No energy or level of this defect in an amorphous film was compared with a measurement, so those and their trends with composition are unchecked. We found no sound measured energy of a peroxide of In, Ga or Zn. In crystals, the enthalpies of making Li₂O₂, SrO₂ and BaO₂ from their metals' oxides and O₂ were compared with measured ones, at 298 K and with r²SCAN's harmonic modes. HSE06's were too high by 0.29 eV for each added O (a root mean square; 49% of their size), which misses our bar of 0.2 eV, DD-PBE0's by 49%, HISS's by 41% and r²SCAN's by 27%. HSE06's changes between metals were off by 17% of the measured changes, within our bar of 50%. HSE06's gap of amorphous InGaZnO₄ is 21% under measured ones, and DD-PBE0's and HISS's are 8 to 9% over.", "cell": {"atoms": "In54 Ga18 O108", "side_Å": 13.26, "film's_density_g/cm³": 6.51}, "site": "cell 4, site 83, an O that was chosen beside its cell's widest void", "cell's_gap_eV": {"r²SCAN": 1.29, "HSE06": 2.25, "DD-PBE0": 2.99, "HISS": 3.19, "HSE06, relaxed": 2.3}, "calculated_static_permittivity_in_the_correction": 15.0, "charges": [{"charge": "0", "starting_structures": "28, of which 1 shared their charge with a band, or had another spin on the molecule", "it_is": "a triplet O₂ molecule", "bonds": ["O–O at 1.221 Å"], "its_anions": [{"atom": "O", "its_metals_(and_how_many_O_each_has)": "In at 2.64 Å (5 O)", "Bader_charge_e": -0.12, "spin": 0.86}, {"atom": "O", "its_metals_(and_how_many_O_each_has)": "none", "Bader_charge_e": -0.07, "spin": 0.87}], "from_the_chosen_site_Å": 2.48, "film's_change": {"furthest_move": "O by 0.43 Å"}, "its_own_atoms'_wavenumbers_cm⁻¹": [1447, 279, 232, 208, 190, 73], "formation_energy_eV": {"r²SCAN": 1.23, "HSE06": 1.73, "DD-PBE0": 1.71, "HISS": 1.67, "HSE06, relaxed": 1.71}, "to_add_for_a_free_energy_eV": {"against": "0.2 bar of O₂", "100 °C": 0.66, "250 °C": 0.9}}, {"charge": "−1", "starting_structures": "14, of which 3 shared their charge with a band, or had another spin on the molecule", "it_is": "a superoxide ion", "bonds": ["O–O at 1.344 Å"], "its_anions": [{"atom": "O", "its_metals_(and_how_many_O_each_has)": "In at 2.28 Å (5 O), In at 2.33 Å (4 O)", "Bader_charge_e": -0.51, "spin": 0.34}, {"atom": "O", "its_metals_(and_how_many_O_each_has)": "In at 2.50 Å (4 O)", "Bader_charge_e": -0.32, "spin": 0.57}], "from_the_chosen_site_Å": 2.49, "film's_change": {"furthest_move": "O by 0.62 Å", "move_over_0.5_Å": "1 O"}, "atoms_within_3.5_Å_xyz": "O -0.11 -0.66 0.04; O 0.11 0.66 -0.04; In -0.47 -0.35 -2.24; O -1.86 1.17 1.39; In 0.74 -1.63 1.92; O 2.40 -0.61 1.09; O -2.27 0.24 -1.46; O 1.51 -0.02 -2.27; Ga -2.15 1.71 -0.33; In 2.68 -1.15 -0.86; O 1.02 2.60 1.93; O 0.32 -3.33 0.68; O -1.15 -1.74 2.75; O -0.65 -2.45 -2.37", "its_own_atoms'_wavenumbers_cm⁻¹": [1114, 397, 266, 224, 185, 160], "highest_filled_Kohn–Sham_level,_where_it's_over_the_valence_edge_and_lies_at_the_defect,_from_the_conduction_edge_eV": {"r²SCAN": -0.47, "HSE06": -1.64, "DD-PBE0": -2.39, "HISS": -2.75, "HSE06, relaxed": -1.5}, "formation_energy_eV": {"r²SCAN": 0.91, "HSE06": 1.22, "DD-PBE0": 0.87, "HISS": 0.64, "HSE06, relaxed": 1.15}, "of_which_the_images'_correction_in_r²SCAN_eV": 0.07, "to_add_for_a_free_energy_eV": {"against": "0.2 bar of O₂", "100 °C": 0.69}}, {"charge": "−2", "starting_structures": "40", "it_is": "a peroxide ion", "bonds": ["O–O at 1.532 Å"], "its_anions": [{"atom": "O", "its_metals_(and_how_many_O_each_has)": "In at 2.25 Å (5 O), In at 2.27 Å (4 O), In at 2.49 Å (5 O)", "Bader_charge_e": -0.71}, {"atom": "O", "its_metals_(and_how_many_O_each_has)": "In at 2.21 Å (5 O), In at 2.27 Å (5 O), In at 2.34 Å (5 O)", "Bader_charge_e": -0.76}], "from_the_chosen_site_Å": 3.07, "film's_change": {"furthest_move": "O by 1.38 Å", "move_over_0.5_Å": "3 O", "bonds_made": "1 In–O"}, "atoms_within_3.5_Å_xyz": "O -0.58 0.50 0.09; O 0.58 -0.50 -0.09; In 0.47 0.39 2.07; In -1.11 -1.86 -0.48; In -0.75 1.41 -1.98; O -0.92 -0.65 -2.33; In 2.38 0.74 -0.69; O -0.80 -1.70 1.81; O 1.95 1.57 1.17; O 1.15 2.02 -1.92; O 2.31 -0.97 -1.97; O -1.28 0.68 3.13", "its_own_atoms'_wavenumbers_cm⁻¹": [818, 447, 412, 311, 247, 192], "highest_filled_Kohn–Sham_level,_where_it's_over_the_valence_edge_and_lies_at_the_defect,_from_the_conduction_edge_eV": {"r²SCAN": -0.77, "HSE06": -1.81, "DD-PBE0": -2.56, "HSE06, relaxed": -1.76}, "formation_energy_eV": {"r²SCAN": 0.78, "HSE06": 1.03, "DD-PBE0": 0.37, "HISS": 0.08, "HSE06, relaxed": 0.96}, "of_which_the_images'_correction_in_r²SCAN_eV": 0.3, "to_add_for_a_free_energy_eV": {"against": "0.2 bar of O₂", "100 °C": 0.74}}], "between_the_charges'_forms_in_r²SCAN_Å": {"0 and −1": 0.6, "0 and −2": 2.6, "−1 and −2": 2.0}, "levels_from_the_conduction_edge_eV": {"(0/−2)": {"r²SCAN": -0.22, "HSE06": -0.35, "DD-PBE0": -0.67, "HISS": -0.79, "HSE06, relaxed": -0.37}, "(0/−1)": {"r²SCAN": -0.32, "HSE06": -0.51, "DD-PBE0": -0.84, "HISS": -1.03, "HSE06, relaxed": -0.56}, "(−1/−2)": {"r²SCAN": -0.13, "HSE06": -0.19, "DD-PBE0": -0.51, "HISS": -0.56, "HSE06, relaxed": -0.19}}, "correlation_energy_U,_the_second_electron's_level_less_the_first's_eV": {"r²SCAN": 0.18, "HSE06": 0.33, "DD-PBE0": 0.33, "HISS": 0.47, "HSE06, relaxed": 0.37}, "stablest_of_these_charges_at_the_conduction_edge,_before_any_hop": {"r²SCAN": "−2", "HSE06": "−2", "DD-PBE0": "−2", "HISS": "−2", "HSE06, relaxed": "−2"}, "those_methods_agree_on_it": true, "note_on_the_runs": "A run of rough relaxations has up to four, with the time of all and the steps of the longest.", "run_times": ["rough r²SCAN relaxations of a search, in our DFT code, 7 runs (182 atoms): 1,138 to 3,321 s each on 8 vCPUs (AMD EPYC 9755).", "rough r²SCAN relaxations of a search, in our DFT code, 27 runs (180 to 182 atoms): 102 to 1,420 s each on 4 vCPUs (AMD EPYC, Intel Xeon).", "relaxations with a learned potential, and not DFT, 2 runs (182 atoms): 9 to 10 s each on one shared H100.", "r²SCAN relaxation and single point, in our DFT code (182 atoms): 556 s on 16 vCPUs (AMD EPYC).", "single points in HSE06, DD-PBE0, HISS, with the search for lower states, in our DFT code, 3 runs (182 atoms): 45 to 324 s each on one H100.", "HSE06 relaxation and single point, in our DFT code, 3 runs (182 atoms): 29 to 138 s each on one H100.", "r²SCAN force constants by finite differences, in our DFT code, 4 runs (180 to 182 atoms): 496 to 1,995 s each on 8 vCPUs (AMD EPYC 9755, Intel Xeon).", "r²SCAN relaxation and single point, in our DFT code, 2 runs (182 atoms): 480 to 481 s each on 8 vCPUs (AMD EPYC, AMD EPYC 9755).", "the molecule O₂ in each method, in our DFT code (2 atoms): 43 s on one H200.", "rough r²SCAN relaxations of a search, in our DFT code (180 atoms): 8 s on one H200.", "r²SCAN relaxation and single point, in our DFT code (180 atoms): 12 s on one H200.", "single points in HSE06, DD-PBE0, HISS, with the search for lower states, in our DFT code (180 atoms): 41 s on one H200.", "HSE06 relaxation and single point, in our DFT code (180 atoms): 24 s on one H200.", "single points in r²SCAN, HSE06, DD-PBE0, HISS, with the search for lower states, in our DFT code (180 atoms): 150 s on one H200.", "single points in HSE06, with the search for lower states, in our DFT code (180 atoms): 41 s on one H200."]}